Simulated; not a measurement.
{"formula": "TaMn2B4", "space_group": "Immm", "property": "orbital make-up of the electronic states", "method": {"name": "r²SCAN, with Löwdin's projections of the states", "program": "our DFT code", "known_error": "In our tests on 61 crystals, our DFT code and VASP agreed within 0.05 eV on a centre and 1 point on a share nine times in ten, but another choice of orbitals often changes a share by 10 to 60% of itself, and typically moves a centre by 0.1 eV, or by 0.3 for an early metal's d and 0.7 for a metal's p."}, "notes": ["Our DFT code projects the states on free atoms' orbitals, made orthogonal by Löwdin's method, and our own script averages over energy, so counts and shares are approximate.", "A shell's centre is the mean energy of the middle 80% of its filled states, over all its element's atoms, and its marks are the means around their 10% and 90% points. Its count includes its share of the bonds, so a formally empty shell has one too.", "Energies are from the Fermi level, and states are counted down to −12 eV, or −17 for Ta 5d and B 2p. A shell may have gaps between its marks, so its centre is a mean and needn't be a level. Weight in a distant band can pull a mark far out, and the centre too.", "Densities of states are of both spins, and are converged to about 5%, except beside narrow peaks and in dips. Those at the Fermi level are averaged over about 0.1 eV, so beside a steep edge they take in its tail.", "The rest of the states lies in shells that aren't named, such as most elements' outer s, or in no orbital, as between the atoms. Most metals' empty p shells aren't projected on, so their neighbours' counts and shares take in part of that weight.", "These states are calculated without spin–orbit coupling, which would split Ta 5d.", "The remaining notes are on the crystal's structure and ground state.", "r²SCAN can give a metal moments that are too large, or that the real one lacks, and can choose the wrong order."], "values": {"filled_shells": {"Ta 5d": {"electrons_per_atom": 4.0, "centre_eV": -4.84, "lower_mark_eV": -10.5, "upper_mark_eV": -1.2}, "Mn 3d": {"electrons_per_atom": 5.7, "centre_eV": -2.78, "lower_mark_eV": -5.5, "upper_mark_eV": -1.0}, "B 2p": {"electrons_per_atom": 2.6, "centre_eV": -5.68, "lower_mark_eV": -10.3, "upper_mark_eV": -2.6}}, "states_at_the_fermi_level_per_eV_per_atom": 0.24, "mean_states_per_eV_per_atom_in_ranges_from_the_fermi_level": {"−1.5 to 0 eV": 0.35, "−0.3 to 0 eV": 0.21, "0 to 0.3 eV": 0.26, "0 to 1.5 eV": 0.38}, "shares_at_the_fermi_level_percent": {"Mn 3d": 63, "Ta 5d": 19, "B 2p": 15, "the rest": 3}, "states_at_the_fermi_level_per_eV_per_atom_of_its_element": {"Ta 5d": 0.32, "Mn 3d": 0.53, "B 2p": 0.064}}, "structure": {"cell": {"a": 3.022, "b": 3.158, "c": 12.926}, "sites": [["Ta", "2a", 0, 0, 0], ["Mn", "4j", 0.5, 0, 0.1877], ["B", "4i", 0, 0, 0.4289], ["B", "4j", 0.5, 0, 0.3549]], "relaxed_in": "r²SCAN", "starting_structure": "a calculated one from the Materials Project"}, "ground_state": {"method": "r²SCAN", "program": "our DFT code", "energy_above_hull_meV_per_atom": 0, "magnetic_order": "ferromagnetic"}, "notes_on_the_results": {"notes": ["Within 1.5 eV of the Fermi level the density of states, per eV and atom and averaged over about 0.1 eV, is highest (0.65) at the lower end of that range. Within 1.5 eV of the Fermi level it is lowest (0.19) at −0.25 eV."]}, "run_times": {"this_property": ["Our DFT code, r²SCAN single point with density of states (7 atoms, 12×12×12 k-mesh, 22×22×22 k-mesh for the density of states, spin-polarised): 68 s on 16 vCPUs (AMD EPYC)."]}}